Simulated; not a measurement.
{"formula": "BaYAgTe2Se", "space_group": "C2/m", "property": "Bader charges", "method": {"name": "r²SCAN+rVV10, with Bader's analysis of the density", "program": "our DFT code", "known_error": "In our tests on over 100 crystals, our DFT code's and VASP's mean charges of an element differed by 0.01 e in the median, and by about 0.3 e at most, in perchlorates, where our DFT code's match a calculation with all the electrons."}, "notes": ["Sites are numbered by element in the order of the structure's list, and are given only where an element's atoms differ by 0.05 e or more.", "A Bader charge is not an oxidation state: in a salt it's usually smaller, and in an alloy it also counts how the atoms share the space.", "Our own script averages the atoms' charges, and gives any maximum of the density on a bond between two like atoms of a non-metal or metalloid to those atoms.", "The values leave out spin–orbit coupling.", "The remaining notes are on the crystal's structure and ground state.", "r²SCAN+rVV10 puts Cu's and Ag's filled d levels too high, so such a compound's gap is typically 0.6 to 1.1 eV too narrow, and can close.", "With spin–orbit coupling a gap in r²SCAN+rVV10 is usually too narrow, so it needn't be nearer the real one than the gap without."], "structure": {"cell": {"a": 14.699, "b": 4.381, "c": 11.393, "beta": 94.04}, "sites": [["Ag", "4i", 0.4698, 0, 0.2499], ["Ba", "4i", 0.2372, 0, 0.7884], ["Y", "2a", 0, 0, 0], ["Y", "2c", 0, 0, 0.5], ["Te", "4i", 0.0862, 0, 0.2557], ["Te", "4i", 0.3571, 0, 0.4322], ["Se", "4i", 0.3723, 0, 0.0425]], "relaxed_in": "r²SCAN+rVV10", "starting_structure": "a calculated one from the Open Quantum Materials Database"}, "values": {"mean_charges_e": {"Ag": 0.0, "Ba": 1.43, "Y": 1.9, "Te": -1.03, "Se": -1.27}, "charges_of_unlike_sites_e": {"Y1": 1.94, "Y2": 1.87}, "mean_basin_volumes_Å3": {"Ag": 21.6, "Ba": 27.8, "Y": 16.2, "Te": 41.0, "Se": 35.3}}, "ground_state": {"method": "r²SCAN+rVV10", "program": "our DFT code", "energy_above_hull_meV_per_atom": 30, "magnetic_order": "none"}, "run_times": {"this_property": ["Our DFT code, r²SCAN+rVV10 single point with Bader charges (12 atoms, 108 k-points): 18 s on 16 vCPUs (AMD EPYC)."]}}